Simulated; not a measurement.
{"formula": "Na4FeRhO6", "space_group": "C2", "property": "magnetocrystalline anisotropy and orbital moments", "method": {"name": "r²SCAN with spin–orbit coupling, by second variation with a local stand-in for r²SCAN's exchange–correlation kernel in the spins' response", "program": "dft", "known_error": "On 20 ferromagnetic metals in our tests, given their measured structures and orders, it had the measured easy direction for 15 and the anisotropy constant within a factor of two for 10, but another order can reverse its sign."}, "notes": ["These values belong to the calculated collinear order, which may well not be the real one, and another order would have others.", "The finest k-mesh has 2,304 points, with 82 empty bands and a smearing of 0.1 eV.", "An element's sites are numbered as they come in the structure.", "The remaining notes are on the crystal's structure and ground state.", "r²SCAN+U can choose the wrong magnetic order, or give one to a crystal that really has none."], "caution": "The crystal's structure or ground state is in some doubt; see the notes after the results.", "values": {"anisotropy_constant_MJ_per_m3": null}, "structure": {"cell": {"a": 5.359, "b": 9.282, "c": 5.618, "beta": 109.02}, "sites": [["Na", "2a", 0, 0, 0], ["Na", "2a", 0, 0.3173, 0], ["Na", "2a", 0, 0.6572, 0], ["Na", "2b", 0, 0.1588, 0.5], ["Fe", "2b", 0, 0.825, 0.5], ["Rh", "2b", 0, 0.4914, 0.5], ["O", "4c", 0.1997, 0.6553, 0.7075], ["O", "4c", 0.2492, 0.8458, 0.2927], ["O", "4c", 0.2617, 0.9743, 0.704]], "relaxed_in": "r²SCAN+U (U = 2.5 eV on Fe)", "starting_structure": "a guess, made by putting other elements into another crystal's structure, and relaxing or resizing it with learned potentials"}, "ground_state": {"method": "r²SCAN+U", "program": "dft", "energy_above_hull_meV_per_atom": 15, "magnetic_order": "ferrimagnetic", "kind_of_order_is_decided_in_this_method": false}, "notes_on_the_results": {"notes": ["None of the figures below is given as a value, since it is an oxide or a halide that comes out as a metal, which is often false and then spoils the anisotropy.", "Spin–orbit coupling is added to the collinear state by second variation. In r²SCAN the spin moments within atomic spheres are Fe 3.69, Rh −0.77 μB. This calculation leaves out the U, so its moments and gap differ from the ground state's. The net spin moment gives μ₀M = 0.26 T. The magnetic atoms are taken to be those of Fe and Rh.", "The easiest direction comes out as b. Spins along [1 0 0.35] cost 0.093 meV per magnetic atom more, and along [−0.05 0 1], the hardest, 0.603. The barrier between the first two is K = 0.224 MJ/m³, to within about 0.112 from the k-points and their smearing.", "Orbital moments within atomic spheres, in second variation, with the spins along b and then along [1 0 0.35], and positive where parallel to the atom's spin: Fe 0.020 and 0.019; Rh 0.100 and 0.107; O3 0.004 and 0.007 μB.", "In the calculated order, spins are opposed in all of the Fe–Rh pairs at 3.09 Å. The real crystal's pattern can be another.", "The remaining notes are on the crystal's structure and ground state.", "The magnetic order is undecided, since the lowest states are too close to rank with confidence.", "The crystal comes out as a metal with its U, which suits insulators: a U favours moments, and an order of charges or orbitals that would open a gap can be missed.", "The ground state leaves out spin–orbit coupling, which is strong on Rh, and can change or remove the moments, and with them the order and any gap."]}, "run_times": {"this_property": ["r²SCAN single point with force-theorem magnetic anisotropy, 2 runs (12 atoms, 288 k-points, spin-polarised): 79 s and 4.7 min (2,304-point k-mesh for the non-self-consistent bands) on 16 vCPUs (Intel Xeon).", "pymatgen, Ewald sums of magnetic dipoles: 1 s on 4 vCPUs (AMD EPYC).", "Together these used 97 vCPU-minutes."]}}